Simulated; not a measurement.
{"formula": "BaLaRh", "space_group": "R-3m", "property": "one free layer's structure and bands, and the energy to peel it off the crystal", "method": {"name": "r²SCAN+rVV10", "program": "dft", "known_error": "In our tests its exfoliation energies lay within the wide scatter of measurements for three crystals and 35% under the one measurement for a fourth, and of gapless layers only graphene has been compared, whose work function it put 0.3 eV too low."}, "notes": ["The layer is polar, so its work functions are for its lower face and then its upper one, by the heights in its structure.", "The layer's values leave out spin–orbit coupling.", "The layer was relaxed with about 14 Å of vacuum between its images, keeping its symmetry, and wasn't tested for distortions or unstable vibrations. Its cell is converged to about 0.3% by its stress, with any steps made between relaxations in fixed cells.", "The space group and the ground state are the bulk crystal's, as are the sizes of the errors in the later notes, though their warnings about the method hold for the layer too."], "caution": "Some of these results are doubtful; see the notes after them.", "structure": {"free_layer": {"layer_group_in_its_standard_setting": "p3m1", "cell": {"a": 4.28, "b": 4.28, "gamma": 120.0}, "columns": ["element", "x", "y", "height_Å"], "atoms": [["Ba", 0.0, 0.0, -1.586], ["La", 0.3333, 0.6667, 1.586], ["Rh", 0.6667, 0.3333, 0.3]], "relaxed_in": "r²SCAN+rVV10"}, "bulk_crystal": {"cell": {"a": 4.255, "c": 42.236}, "sites": [["Ba", "6c", 0, 0, 0.2151], ["La", "6c", 0, 0, 0.3747], ["Rh", "6c", 0, 0, 0.0727]], "relaxed_in": "r²SCAN+rVV10", "starting_structure": "a calculated one from the Alexandria database"}}, "values": {"exfoliation_energy_meV_per_Å2": 43.5, "exfoliation_energy_meV_per_atom": 228, "exfoliation_energy_from_a_better_stacking_meV_per_Å2": 47.5, "layer_band_gap_eV": 0.0, "layer_states_at_fermi_level_per_eV_per_atom": 0.87, "layer_work_function_eV": [2.28, 2.53], "layer_step_in_vacuum_level_eV": 0.24, "layer_magnetic_order": "none", "layer_thickness_between_outermost_nuclei_Å": 3.17, "layer_strain_when_freed_percent": 0.6, "layer_spacing_in_the_crystal_Å": 7.04, "shortest_contact_between_layers_Å": 4.27}, "ground_state": {"method": "r²SCAN+rVV10", "program": "dft", "energy_above_hull_meV_per_atom": 129, "magnetic_order": "none"}, "notes_on_the_results": {"notes": ["Those differ slightly, which adds to the error of any difference between the runs, and can by itself fail a check.", "By an estimate from runs of rigid layers, the crystal would gain 4.0 meV/Å² by sliding its layers to another stacking.", "The shortest contact between the crystal's layers is La–La, which may be partly a chemical bond, unlike those in the van der Waals crystals of our tests."]}, "run_times": {"this_property": ["r²SCAN+rVV10 single point, 8 runs (6 atoms, 845 k-points): 11 to 30 s each on 16 vCPUs (AMD EPYC), summing to 2.4 min.", "r²SCAN+rVV10 single point, 4 runs (3 atoms, 169 k-points, cell with vacuum): from 19 s to 67 s (spin-polarised) on 4 vCPUs, summing to 3.0 min.", "r²SCAN+rVV10 relaxation in a fixed cell, 3 runs (3 atoms, 169 k-points, cell with vacuum): from 1.7 min (3 steps) to 2.8 min (5 steps) on 4 vCPUs (Intel Xeon), summing to 6.4 min.", "r²SCAN+rVV10 single point with band energies (3 atoms, 169 k-points, bands at 111 k-points, cell with vacuum): 83 s on 4 vCPUs (Intel Xeon).", "Together these used 82 vCPU-minutes."]}}